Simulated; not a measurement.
{"formula": "InAm2SbO7", "space_group": "Imma", "property": "relaxed structure and formation energy", "method": {"name": "r²SCAN", "program": "dft", "known_error": "On compounds of Pa to Cm in our tests, with or without rVV10, it missed over 50 measured formation enthalpies by 0.07 to 0.08 eV per atom and 147 volumes by 2.2% on average."}, "notes": ["DFT took every step of the relaxation. No distortion of lower symmetry was looked for, except any that an order of spins or orbitals brings, so the crystal may be unstable against one.", "The values with spin–orbit coupling rest on a further run, with no atom moved and the spins started along c. All the others leave it out. With Pa to Cm we haven't tested the coupling's effect on the formation energy against measurement, and it can differ much between functionals and between programs.", "The hull is built from a list of measured and predicted phases of these elements, in the same method. Most of those were relaxed by a learned potential and then loosely by DFT, which in a few left the potential's cell as it was.", "In our tests the cohesive energies of Th to Cm missed by up to 1 eV per atom.", "The density takes Am's mass number as 243.", "A label such as Am1 counts that element's sites, in the structure's order.", "Our list of phases has no other structure of this formula, so none was compared.", "Nearly all the compounds of Am from which the hull is built are copies of like elements' compounds, so a missing competing phase is likelier than usual.", "A partly filled 5f shell has several states in r²SCAN, and a calculation can end in one that is up to 0.1 eV per atom above the lowest, with another gap and another ranking of the magnetic orders. In our tests against measurement, r²SCAN bound trivalent americium too weakly, by about 0.8 eV for each Am atom, and tetravalent by 0.4. So it can make americium divalent where it really isn't.", "The moments on americium are the spins alone, without the orbital moment. In trivalent americium, the usual kind, the orbital moment cancels the spin, so americium may really have no moment.", "Americium has no stable isotope, so this crystal is radioactive.", "Its two gaps alone don't show whether spin–orbit coupling has inverted the bands.", "r²SCAN can choose the wrong magnetic order, or give one to a crystal that really has none."], "structure": {"cell": {"a": 7.402, "b": 7.589, "c": 10.595}, "sites": [["In", "4c", 0.25, 0.25, 0.25], ["Am", "4a", 0, 0, 0], ["Am", "4d", 0.25, 0.25, 0.75], ["Sb", "4b", 0, 0, 0.5], ["O", "4e", 0, 0.25, 0.1474], ["O", "4e", 0, 0.25, 0.565], ["O", "4e", 0, 0.25, 0.8721], ["O", "16j", 0.1974, 0.0287, 0.376]], "relaxed_in": "r²SCAN", "before_relaxation": {"source": "a guess, made by putting other elements into another crystal's structure, with its cell estimated from like compounds, by learned potentials and a fit to DFT's volumes", "space_group": "Imma", "cell": {"a": 7.395, "b": 7.567, "c": 10.563}, "sites": [["In", "4c", 0.25, 0.25, 0.25], ["Am", "4a", 0, 0, 0], ["Am", "4d", 0.25, 0.25, 0.75], ["Sb", "4b", 0, 0, 0.5], ["O", "4e", 0, 0.25, 0.1485], ["O", "4e", 0, 0.25, 0.5676], ["O", "4e", 0, 0.25, 0.8725], ["O", "16j", 0.1997, 0.0251, 0.3756]]}}, "values": {"formation_energy_eV_per_atom": -2.501, "energy_above_hull_meV_per_atom": 0, "cohesive_energy_eV_per_atom": 5.17, "band_gap_eV": 0.32, "gap_is_direct": true, "least_direct_gap_eV": 0.32, "density_g_per_cm3": 9.31, "volume_Å3_per_atom": 13.53, "magnetic_order": "ferromagnetic", "kind_of_order_is_decided_in_this_method": true, "net_moment_μB_per_formula_unit": 12.0, "formation_energy_with_spin_orbit_eV_per_atom": -2.516, "band_gap_with_spin_orbit_eV": 0.24, "dimensions_of_bonding": 3, "is_polar": false, "nearest_neighbours_Å": {"Sb–O": 1.98, "In–O": 2.15, "Am–O": 2.26}, "neighbours": {"In": "6 O (2 at 2.15 and 4 at 2.18 Å) [InO₆ octahedron, angles 79 to 101°]", "Am1": "8 O (2 at 2.33, 2 at 2.46 and 4 at 2.61 Å) [distorted AmO₈ cube]", "Am2": "8 O (2 at 2.26, 4 at 2.53 and 2 at 2.70 Å, the nearest two 180° apart)", "Sb": "6 O (4 at 1.98 and 2 at 2.02 Å) [SbO₆ octahedron, angles 83 to 97°]", "O1": "2 In at 2.15 Å (119° apart) and 2 Am at 2.46 Å", "O2": "2 Sb at 2.02 Å (140° apart) and 2 Am at 2.70 Å", "O3": "4 Am (2 at 2.26 and 2 at 2.33 Å)", "O4": "1 Sb at 1.98 Å, 1 In at 2.18 Å (Sb–O–In 129°) and 2 Am at 2.53 and 2.61 Å"}, "shortest_distances_of_other_pairs_Å": {"In–In": 3.7, "Am–Am": 3.7, "Am–Sb": 3.7, "In–Am": 3.75, "In–Sb": 3.75, "Sb–Sb": 3.79}, "lowest_mixture_of_other_formulas": [{"formula": "Am3SbO7", "space_group": "Cmcm", "share_of_atoms": 0.5, "formation_energy_eV_per_atom": -2.808, "structure_is_by_analogy": true}, {"formula": "AmSbO4", "space_group": "P2_1/c", "share_of_atoms": 0.273, "formation_energy_eV_per_atom": -2.351, "structure_is_by_analogy": true}, {"formula": "In2O3", "space_group": "Ia-3", "share_of_atoms": 0.227, "formation_energy_eV_per_atom": -1.851, "structure_is_from": "the Materials Project"}], "energy_above_that_mixture_meV_per_atom": -35}, "notes_on_the_results": {"notes": ["Through its 6 O, In shares edges with 6 Am, and corners with 2 In (In–O–In 119°) and 4 Sb. Through its 8 O, Am1 shares edges with 4 In, 6 Am and 2 Sb. Through its 8 O, Am2 shares edges with 2 In, 6 Am and 4 Sb. Through its 6 O, Sb shares edges with 6 Am, and corners with 4 In and 2 Sb (Sb–O–Sb 140°).", "The formation energy is relative to tetragonal In, distorted double hcp Am (antiferromagnetic in r²SCAN, unlike the real metal), rhombohedral Sb and O₂ molecules.", "The relaxed crystal is itself among the listed phases, one built by analogy with a form of Gd₂InSbO₇.", "The band gap is direct, at Γ. Both edges of the gap belong to the majority spin. r²SCAN puts the filled 5f levels of americium too high and the empty ones too low, so the real gap may be much wider than r²SCAN's, as it was by 1.5 to 2 eV in our tests of three dioxides."]}, "run_times": {"relaxation_and_ground_state": ["r²SCAN single point, 3 runs (22 atoms, spin-polarised): from 42 s to 52 s (both of those: 4×4×4 k-mesh, light settings) on 4 vCPUs, summing to 2.4 min.", "r²SCAN single point, 15 runs (spin-polarised): from 21 s (22 atoms, 72 k-points, light settings) to 2.9 min (44 atoms, 64 k-points) on 16 vCPUs, summing to 16 min.", "r²SCAN relaxation (22 atoms, 4×4×4 k-mesh, spin-polarised, 8 steps): 2.6 min on 16 vCPUs (Intel Xeon).", "r²SCAN single point with band energies, 3 runs (22 atoms, spin-polarised): from 40 s (128 k-points, bands at 10 k-points) to 67 s (128 k-points, bands at 72 k-points) on 16 vCPUs, summing to 2.5 min.", "r²SCAN+SOC single point with band energies, 2 runs (22 atoms, 48 k-points): 5.0 min (bands at 11 k-points) and 15 min (with a search for the band edges over many further k-points) on 16 vCPUs (Intel Xeon).", "Together these used 11 vCPU-hours."]}}